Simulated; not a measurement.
{"material": "amorphous Si₂₆Ag₂₃Se₅₁", "family": "infrared chalcogenide glasses", "design": {"base": "Se", "second": "Si", "second_percent": 26, "third": "Ag", "third_percent": 23, "fourth": null, "fourth_percent": 0}, "nominal_atomic_percent": {"Ag": 23.0, "Se": 51.0, "Si": 26.0}, "method": "One cell of this glass, which learned potentials quenched from the melt and DFT then relaxed. One cell's values scatter about the glass's. The melts were cooled under a load, which was chosen to bring six trial glasses near their measured densities. So fast a quench leaves more disorder than a real glass has, and the composition may really crystallise or unmix. VASP then calculated the cells in r²SCAN+rVV10 at one k-point, without spin. A cell counts as relaxed if no force is over 0.15 eV/Å. A learned potential proposes how the ions follow a strain or a field, and directions in which it slides are pinned. That can leave one cell's modulus a fifth too high. The moduli are Voigt's averages, an upper bound. Neighbours are counted within 0.4 Å of the sum of their covalent radii but not across four-membered rings, and their means are over the atoms. The mean bond length averages each kind of bond's median. The formation energy is from the elements' crystals and molecules, whose runs had their own cutoff and k-meshes, with no correction. The electrons' responses are plain r²SCAN's. The spectrum is of independent electrons on a finer mesh, with the empty bands raised by HSE06's shift. Tauc's line is fitted where α is 100,000 to 400,000 per cm. The index is at 1550 nm, from that spectrum alone. The index leaves out the defects' absorption, below the Tauc gap or under 0.25 eV in r²SCAN. A nearly gapless cell's index can be a fifth from the others'.", "check_against_measurements": {"summary": "Against measurements on chalcogenide films and glasses, this method's mean error, and its root-mean-square error in a change, were: density 3% low and 4% (32 cases, and 1 with no value); Young's modulus 14% low and 20% (32 cases); index 7% high and 11% (18 cases); dielectric constant κ 4% high and 24% (8 cases, and 2 with no value); Tauc gap 22% low and 29% (27 cases). Over amorphous materials of all sorts, they were 1% high and 2% for 50 bond lengths, and 1% high and 13% for 53 coordination numbers. Between like materials the Tauc gap did no better than predicting no change. There were too few cases to judge dielectric constant κ. No formation energy or thermal conductivity was compared.", "properties": {"density": {"bar": "met", "least_change_taken_as_resolved": "10%"}, "Young's modulus": {"bar": "missed, with an error in a change of 20%, against a bar of 13% and 44% for predicting no change", "least_change_taken_as_resolved": "22%"}, "refractive index": {"bar": "missed, with an error in a change of 11%, against a bar of 3.5% and 22% for predicting no change", "least_change_taken_as_resolved": "13%"}, "mean bond length": {"bar": "missed, with an error in a change of 2.7% among films, against a bar of 2% and 22% for predicting no change", "least_change_taken_as_resolved": "4%"}, "mean coordination number": {"bar": "missed, with an error in a change of 13% (15% among films), against a bar of 10% and 69% for predicting no change", "least_change_taken_as_resolved": "17%"}}, "failed": {"Tauc gap, between like materials": "an error in a change of 29%, against a bar of 9% and 24% for predicting no change"}}, "atoms_in_the_cell": {"Ag": 22, "Se": 49, "Si": 25}, "density_g_per_cm3": 4.959, "youngs_modulus_gpa": 31.117, "mean_coordination": 3.833, "mean_bond_length_angstrom": 2.546, "formation_energy_ev_per_atom": -0.227, "static_dielectric_constant": 11.071, "refractive_index": 2.73, "tauc_gap_ev": 1.517, "bulk_modulus_gpa": 29.937, "shear_modulus_gpa": 11.727, "electronic_dielectric_constant": 7.43, "hse06_gap_between_levels_at_gamma_ev": 1.342, "failures": [], "structure_from_the_learned_potential": {"cubic_cell_side_angstrom": 13.107, "positions_angstrom": {"Ag": [[13.047, 4.486, 8.732], [4.548, 0.944, 4.938], [11.594, 2.484, 12.649], [0.486, 7.564, 3.337], [3.39, 1.85, 0.998], [6.585, 12.473, 6.63], [0.556, 1.465, 1.473], [11.648, 2.873, 7.005], [8.172, 6.366, 8.979], [7.343, 1.069, 8.931], [2.372, 3.173, 7.747], [11.175, 9.883, 8.927], [4.662, 4.658, 8.974], [2.348, 10.616, 1.13], [2.24, 5.986, 7.621], [6.568, 9.851, 10.306], [0.254, 0.536, 11.21], [0.171, 0.502, 6.266], [9.12, 2.938, 5.309], [10.884, 12.6, 10.221], [4.714, 10.23, 2.632], [9.054, 8.946, 1.406]], "Se": [[7.073, 3.785, 8.827], [1.32, 6.716, 1.041], [3.762, 11.329, 9.575], [10.34, 1.745, 8.903], [4.616, 12.846, 2.704], [11.418, 13.008, 0.117], [0.981, 12.406, 2.94], [7.26, 5.527, 2.925], [3.159, 8.95, 12.346], [0.094, 7.536, 11.058], [10.518, 11.133, 3.244], [9.259, 11.851, 6.666], [1.068, 3.339, 12.633], [2.254, 4.755, 9.811], [9.636, 2.774, 1.75], [1.173, 5.868, 5.24], [12.022, 7.177, 7.378], [2.841, 8.904, 4.361], [6.111, 2.528, 1.157], [2.788, 11.93, 6.036], [6.51, 8.091, 0.336], [12.847, 3.688, 2.914], [4.299, 5.12, 12.483], [2.241, 12.882, 12.758], [7.328, 9.971, 3.165], [11.315, 1.322, 4.791], [10.963, 7.696, 3.738], [9.98, 8.632, 11.978], [4.574, 1.745, 10.88], [12.752, 9.682, 1.026], [8.781, 5.527, 6.282], [4.898, 1.174, 7.492], [7.949, 5.356, 12.302], [8.335, 12.57, 1.07], [5.523, 11.432, 12.517], [12.924, 10.93, 10.379], [11.154, 5.695, 0.588], [5.751, 7.363, 9.819], [5.029, 6.09, 5.925], [10.675, 5.241, 9.895], [8.872, 8.926, 8.596], [8.243, 12.076, 10.288], [5.887, 9.676, 6.582], [1.198, 0.826, 8.683], [3.653, 4.367, 2.774], [7.673, 0.766, 4.33], [12.755, 10.472, 6.0], [2.731, 8.591, 7.883], [2.177, 2.304, 5.261]], "Si": [[3.543, 6.166, 1.252], [4.217, 8.224, 6.14], [6.026, 6.525, 11.88], [7.467, 8.873, 5.079], [6.523, 1.908, 12.068], [12.21, 9.423, 11.896], [11.306, 8.675, 5.819], [9.236, 9.504, 6.462], [10.15, 3.076, 10.783], [12.27, 5.143, 6.239], [7.285, 12.837, 12.174], [4.333, 8.423, 1.042], [3.989, 12.696, 11.409], [9.221, 4.338, 3.145], [0.139, 4.781, 0.921], [7.848, 3.502, 10.955], [11.217, 6.65, 11.648], [12.264, 11.828, 1.807], [10.553, 5.549, 4.653], [7.136, 6.533, 4.984], [1.824, 9.89, 6.195], [9.784, 12.801, 4.606], [6.673, 0.533, 2.2], [3.132, 12.909, 8.091], [1.753, 4.039, 3.977]]}}, "structure_relaxed_by_dft": {"cubic_cell_side_angstrom": 13.249, "positions_angstrom": {"Ag": [[13.147, 4.343, 8.713], [4.881, 0.588, 5.162], [11.301, 2.539, 13.17], [0.642, 7.637, 3.562], [3.536, 1.777, 1.265], [6.869, 12.626, 7.048], [0.662, 1.569, 1.324], [11.411, 3.046, 7.112], [8.358, 6.222, 8.93], [7.936, 1.195, 8.985], [2.457, 3.159, 7.736], [10.865, 9.898, 9.432], [4.646, 4.63, 9.06], [2.409, 10.573, 0.762], [2.29, 6.083, 7.885], [6.503, 9.787, 10.427], [0.354, 0.124, 11.395], [0.341, 1.097, 6.462], [9.287, 3.088, 4.845], [10.948, 12.602, 10.534], [4.757, 10.33, 2.418], [8.71, 8.526, 1.428]], "Se": [[7.102, 3.739, 8.853], [1.284, 6.782, 1.201], [3.731, 11.379, 9.74], [10.677, 1.763, 9.275], [4.751, 12.973, 2.783], [11.554, 13.15, 0.029], [0.809, 12.839, 3.009], [7.68, 6.086, 2.618], [3.039, 8.784, 12.104], [13.186, 7.423, 11.476], [10.613, 11.372, 3.28], [9.452, 12.044, 6.808], [0.619, 3.506, 12.758], [2.175, 4.585, 9.876], [9.692, 2.901, 2.078], [1.244, 5.884, 5.437], [12.094, 7.219, 7.588], [2.87, 9.122, 4.321], [6.237, 2.511, 1.141], [2.827, 12.057, 6.136], [6.365, 8.267, 13.215], [13.027, 3.689, 3.101], [4.244, 5.118, 12.566], [2.369, 13.006, 13.031], [7.399, 10.118, 3.07], [11.451, 1.406, 5.009], [11.269, 7.993, 3.954], [10.026, 8.762, 12.296], [4.574, 1.73, 11.014], [12.993, 9.897, 1.14], [8.903, 5.495, 6.063], [4.987, 1.046, 7.677], [7.897, 5.388, 12.327], [8.463, 12.74, 1.008], [5.616, 11.572, 12.587], [12.959, 10.787, 10.496], [11.243, 6.094, 0.98], [5.831, 7.204, 9.711], [5.222, 6.275, 5.572], [10.738, 5.227, 10.183], [8.746, 8.924, 8.574], [8.317, 12.16, 10.372], [5.978, 9.85, 6.496], [1.279, 0.781, 8.9], [3.644, 4.399, 2.718], [7.797, 0.723, 4.364], [12.952, 10.621, 6.221], [2.929, 8.63, 7.829], [2.463, 2.318, 5.267]], "Si": [[3.543, 6.25, 1.19], [4.348, 8.368, 5.991], [5.947, 6.506, 11.843], [7.64, 9.135, 5.04], [6.539, 1.897, 12.161], [12.342, 9.435, 12.207], [11.511, 8.841, 6.089], [9.374, 9.701, 6.55], [10.154, 3.087, 11.125], [12.375, 5.243, 6.352], [7.376, 12.98, 12.254], [4.176, 8.582, 0.797], [4.023, 12.81, 11.532], [9.76, 4.991, 2.625], [0.061, 4.861, 1.137], [7.842, 3.494, 11.003], [11.095, 6.711, 11.901], [12.368, 12.074, 1.829], [10.808, 5.782, 4.618], [7.395, 6.783, 4.827], [1.883, 10.0, 6.246], [9.946, 13.003, 4.706], [6.805, 0.502, 2.199], [3.156, 12.976, 8.224], [1.833, 4.092, 4.086]]}}, "run_times": ["melt and quench on the learned potential PET-MAD-S 1.6 (with VASP's single points, to correct its pressure), 6 runs (96 to 104 atoms): 6,515 to 7,176 s each on 4 vCPUs (AMD EPYC).", "r²SCAN+rVV10 relaxation in VASP, 6 runs (96 to 104 atoms): 621 to 1,880 s each on 16 vCPUs (AMD EPYC, Intel Xeon).", "r²SCAN response to a field in VASP, 4 runs (96 to 104 atoms): 2,397 to 3,688 s each on 16 vCPUs (AMD EPYC).", "r²SCAN+rVV10 force constants in VASP, 4 runs (96 to 104 atoms): 542 to 699 s each on 16 vCPUs (AMD EPYC).", "r²SCAN+rVV10 elastic constants in VASP, 6 runs (96 to 104 atoms): 767 to 1,086 s each on 16 vCPUs (AMD EPYC, Intel Xeon).", "HSE06 levels in VASP, 4 runs (96 to 104 atoms): 183 to 282 s each on 16 vCPUs (AMD EPYC, Intel Xeon).", "r²SCAN optical spectrum in VASP, 4 runs (96 to 104 atoms): 497 to 859 s each on 16 vCPUs (AMD EPYC)."]}